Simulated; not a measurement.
{"formula": "GaSiAsSe", "space_group": "P3m1", "property": "electric field gradients and quadrupole couplings", "method": {"name": "r²SCAN+rVV10", "program": "dft", "known_error": "In our tests on 74 crystals, 83 quadrupole couplings of various elements lay typically 10% from the measured ones, and within 25% four times in five, though small ones can be far off."}, "notes": ["The gradients are for atoms at rest. Vzz is the tensor's principal value of largest size. A coupling is the size of eQVzz/h, for the isotope's tabulated quadrupole moment Q (Stone, IAEA, INDC(NDS)-0833, 2021)."], "caution": "The crystal's structure or ground state is in some doubt; see the notes after the results.", "structure": {"cell": {"a": 3.72, "c": 7.941}, "sites": [["Ga", "1a", 0, 0, 0], ["Si", "1a", 0, 0, 0.2999], ["As", "1b", "1/3", "2/3", 0.4336], ["Se", "1c", "2/3", "1/3", 0.8538]], "relaxed_in": "r²SCAN+rVV10", "starting_structure": "a calculated one from the Alexandria database"}, "values": {"sites": {"Ga": {"Vzz_1e21_V_per_m2": -8.82, "asymmetry": 0.0, "isotope": "69Ga", "quadrupole_coupling_size_MHz": 36.5, "highest_NQR_line_MHz": 18.2}, "Si": {"Vzz_1e21_V_per_m2": -2.14, "asymmetry": 0.0}, "As": {"Vzz_1e21_V_per_m2": -11.2, "asymmetry": 0.0, "Vzz_axis": "along c", "isotope": "75As", "quadrupole_coupling_size_MHz": 84.5, "highest_NQR_line_MHz": 42.2}, "Se": {"Vzz_1e21_V_per_m2": -9.43, "asymmetry": 0.0}}}, "ground_state": {"method": "r²SCAN+rVV10", "program": "dft", "energy_above_hull_meV_per_atom": 39, "magnetic_order": "none"}, "notes_on_the_results": {"notes": ["By Löwdin's projections, As's p orbital along the axis of Vzz holds 1.36 electrons, and the two across it 1.05 each on average. These counts move charge from anions to cations, so they compare only between sites with like neighbours, and to about 0.03 electron. In our tests such counts followed large changes of a gradient, but not always those of about 10%.", "The remaining notes are on the crystal's structure and ground state.", "At its size, the gap in r²SCAN+rVV10 is typically 20 to 40% too narrow, by our tests, and can be under half the real one."]}, "run_times": {"this_property": ["r²SCAN+rVV10 single point with electric field gradients (4 atoms, 500 k-points): 9 s on 4 vCPUs (AMD EPYC).", "r²SCAN+rVV10 single point (4 atoms, 500 k-points): 11 s on 4 vCPUs (AMD EPYC).", "Together these used 80 vCPU-seconds."]}}